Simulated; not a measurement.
{"film": "amorphous In–Ga–Zn oxide (In:Ga:Zn = 4:1:1)", "defect": "one added H", "series": "Added H atoms in amorphous In–Ga–Zn oxide (In:Ga:Zn = 4:1:1), from site to site", "method": "Plane-wave PAW DFT in our DFT code, at the one k-point (¼, ¼, ¼) and at the film's own fixed lattice. r²SCAN found the structures, with the middle of a smooth cutoff at 330 eV in the searches and then at 540 eV. HSE06, DD-PBE0 and HISS are single points at those structures, at 510 eV. DD-PBE0 has 1/ε∞ = 0.257 of exact exchange, by the film's calculated ε∞, and HISS is a double range-separated hybrid. An even number of electrons was relaxed without spin, and then tested for a lower magnetic state in r²SCAN, but in the hybrids only at saddles with a narrow gap. \"HSE06, relaxed\" is no single point, but has each structure converged again in HSE06. At each charge DFT relaxed starting structures about the site, and for a full shell that stayed there a learned potential proposed more. The lowest form at the site was taken, which needn't be the lowest in the cell. Where hops were searched, it then settled, step by step, into any lower minimum that it reaches with its electrons kept, either over less than 0.2 eV or, if that minimum is no hop away, by a way no higher than its lowest hop. Values are for the settled form unless they say otherwise. H was searched throughout one sphere, of radius 3.5 Å about an O, so its forms lie at different places. At +1 it's a hydroxyl. At −1 it was searched as H⁻ on metal, and separately as a hydroxyl beside two electrons that metals trap within 4.2 Å of the H, and a level takes the lower of those in each method unless it says otherwise. That second search mostly began by drawing two metals together as the O between them made way. It had no learned potential, hops or settling, so how fast its form arises is unknown, and charge 0 wasn't started from it. A formation energy has the Fermi level at the conduction edge, counts O from ½O₂ and H from ½H₂ at rest, and has Kumagai and Oba's correction for a charge's images. A level (q/q′) is the Fermi level at which those charges tie. Levels are counted from the same method's conduction edge in the perfect cell, with its atoms at rest, so a negative one is in the gap and a positive one in the band. That edge is at Γ, from a 2×2×2 mesh. Electrons that spread over more than a quarter of the atoms are the band's, and give no value. Atoms' shares and charges, lengths and harmonic wavenumbers are r²SCAN's. A free energy adds the ideal gas and three modes for each atom that comes or goes, and no other change in the film's vibrations or edges. To see whether the glass itself had relaxed, each full shell's form was undone, with any missing O put back in the best of up to 25 holes. A form one hop away wasn't, and may include such a gain. It's the end of one of the lowest few hops, and others may end lower. In, Ga and Zn count as bonded to O within 2.65, 2.35 and 2.5 Å, and to H within 2.45, 2.2 and 2.25. A bond to O is broken or made if it passes that by 0.15 Å on both sides. Coordinates are in Å from the O, the vacant site, the H or the middle of two H.", "film's_making": "The film is modelled by 7 cubic, periodic and stoichiometric cells of 174 atoms, with no surface and no hydrogen of their own. A learned potential cooled each from a melt, at 10 K/ps from 1,900 to 700 K, at no pressure. 1 more of this film's cells was dropped for beginning to crystallise. r²SCAN relaxed the cells to zero pressure, though a cube keeps a shear stress of about 1 GPa, and aged them: it put a vacancy (neutral, and +2) or a proton at each O, or a hydride beside each metal atom, relaxed, undid that and relaxed again, and kept any form that was over 0.04 eV lower with no O–O or metal–metal bond. A wider search can still find lower ones. A sputtered or ALD film isn't made so, and its structure may differ.", "known_errors": "At 34 sites r²SCAN's search was repeated with twice the effort and another seed. Of their 60 forms, 49 kept their energy within 0.05 eV. Seven came out lower, by up to 0.4 eV (about 30% of r²SCAN's gap), and four higher, by up to 0.75. Forms in five compositions were relaxed again in cells eight times as large, in r²SCAN at the lower cutoff and with no new search. Some bare vacancies then gave their electrons to the band, and fell by 0.4 to 1.5 eV (30% of r²SCAN's gap or more), so the small cell can hold forms that a film wouldn't. They were all three neutral ones whose filled level lay within 0.3 eV of the conduction edge, three of 13 from there to 0.7, and seven of nine at +1 within 0.6, but none of 13 deeper forms. With electrons kept at the defect, 39 levels moved by 0.05 eV (root mean square; 4% of that gap), and 81 formation energies by 0.06, but 20 others, in which more than five atoms move over 0.5 Å, by 0.18 (15%). At the same structures, 16 r²SCAN levels differed in VASP by 0.04 eV, and 40 formation energies by 0.07 (root mean squares; 3 and 5% of the gap). From each method's conduction edge, 29 levels lay on average 0.57 eV higher in r²SCAN than in the RPA with G₀W₀'s edge, and 0.40 higher in HSE06 (19 and 14% of G₀W₀'s gap). DD-PBE0's and HISS's differed from the RPA's by 2 and 5% of it (root mean squares), though their gaps are 17% wider. Those tests were made before the hydroxyl was searched at −1. With about twice the starts its energy stayed within 0.05 eV at 17 of 24 sites, fell at six, by up to 0.3 eV (about 25% of r²SCAN's gap), and rose at one, by 0.4. A site then also starts from the whole cell's other minima, which lowered about one in eight, by a median of 0.3 eV and up to 1.2. Others may be missed by as much. In cells eight times as large, 20 forms with two electrons trapped beside one H were relaxed again too. Five of the nine whose filled level lay over r²SCAN's conduction edge or within 0.3 eV of it gave them to the band, but none of 11 deeper ones. With their electrons kept, their levels moved by 0.05 eV (root mean square; 3% of r²SCAN's gap). With the hydroxyl, 13 r²SCAN levels differed in VASP by 0.02 eV (2% of the gap), and 11 lay on average 0.57 eV over the RPA's, HSE06's 0.36 over, DD-PBE0's 0.04 under and HISS's 0.06 over (19, 12, 1 and 2% of G₀W₀'s gap). The correction for images puts its whole charge at the H, which by a model of two point charges lowers its level by about 0.02 eV.", "lab_check": "We found no measured thermodynamic level or formation energy of this defect in an amorphous film, so those and their trends with composition are unchecked. r²SCAN and HSE06 make H a shallow donor in crystalline ZnO, In₂O₃ and β-Ga₂O₃, as H or muonium is observed to be, while DD-PBE0 and HISS put its (+1/−1) level 0.3 eV under β-Ga₂O₃'s conduction edge. In dense amorphous InGaZnO₄ each method makes the lowest H⁺ stabler than the lowest H⁻ up to the conduction edge, in all eight cells, and in HSE06 no neutral atom was stable at any of 58 sites, as measured carriers and muons imply. A hydroxyl beside two trapped electrons, which was searched after that check, is stabler than the cell's lowest H⁺ at the edge in one of them in DD-PBE0 and HISS, and in none in r²SCAN or HSE06. With no bar set, H⁻'s filled level there (at the 50 or so sites where it stood out from the valence band) was on average 27% shallower in HSE06 than a measured state that grows with H but may be OH's, and 3 to 6% deeper in HISS and DD-PBE0. Five of hydrogen's harmonic wavenumbers in crystalline ZnO and In₂O₃ were 5.3% from measured ones in r²SCAN (root mean square, with the stretches' anharmonicity taken out), which just misses our bar of 5%. HSE06's gap of amorphous InGaZnO₄ is 21% under measured ones, and DD-PBE0's and HISS's are 8 to 9% over.", "cell": {"atoms": "In48 Ga12 Zn12 O102", "side_Å": 13.23, "film's_density_g/cm³": 6.37}, "site": "cell 2, site 171, an O that was chosen at random, apart from its cell's others", "cell's_gap_eV": {"r²SCAN": 1.15, "HSE06": 2.21, "DD-PBE0": 2.96, "HISS": 3.09, "HSE06, relaxed": 2.27}, "calculated_static_permittivity_in_the_correction": 14.0, "charges": [{"charge": "+1", "starting_structures": "55, of which 15 went to another place or bonding", "hydrogen_is": "a hydroxyl", "hydrogen": [{"nearest_O_Å": 0.981, "next_O_Å": 1.84, "between_those_O_Å": 2.81, "nearest_O's_metals": "In at 2.18 Å (5 O), In at 2.19 Å (6 O)", "Bader_charge_e": 0.59}], "from_the_chosen_site_Å": 3.49, "film's_change": {"furthest_move": "O by 0.74 Å", "move_over_0.5_Å": "3 O and 1 Zn", "bonds_broken": "2 In–O and 1 Zn–O", "bonds_made": "2 Zn–O"}, "atoms_within_3.5_Å_xyz": "H 0.00 0.00 0.00; O 0.49 0.84 -0.13; O -1.25 -1.35 0.11; O 1.68 -1.54 0.85; Ga -1.58 -1.06 -1.69; In 0.40 1.22 -2.28; In -0.47 2.35 1.14; Zn 0.93 -0.33 2.50; O -1.63 0.68 -2.15; In 0.32 -2.88 -0.03; In -2.42 -0.35 1.58; In 2.87 -0.67 -0.64; O -0.08 -2.04 -2.37; O 1.21 1.67 2.44; O 2.14 0.02 -2.49; O -1.99 1.53 2.26; O -0.85 -0.98 3.20; O -1.38 3.13 -0.70", "H's_wavenumbers_cm⁻¹": [3388, 1113, 771], "formation_energy_eV": {"r²SCAN": -1.19, "HSE06": -1.16, "DD-PBE0": -0.84, "HISS": -0.9, "HSE06, relaxed": -1.11}, "of_which_the_images'_correction_in_r²SCAN_eV": 0.08, "to_add_for_a_free_energy_eV": {"for its H, against 0.05 bar of H₂": {"100 °C": 0.44}}}, {"charge": "0", "searched_without": "any start from the hydroxyl beside trapped electrons, which with one electron may be a form too, and the lowest", "starting_structures": "3, of which 3 gave electrons to the conduction band", "no_form": "r²SCAN found none here, and the hybrids weren't tried."}, {"charge": "−1", "searched_as": "H⁻ on metal", "starting_structures": "45, of which 4 went to another place or bonding and 20 gave electrons to the conduction band", "hydrogen_is": "H on metal", "hydrogen": [{"nearest_O_Å": 2.515, "its_metals": "In at 1.89 Å (5 O), Zn at 2.01 Å (4 O), In at 2.04 Å (5 O)", "Bader_charge_e": -0.45}], "from_the_chosen_site_Å": 3.36, "film's_change": {"furthest_move": "In by 0.50 Å", "bonds_broken": "2 In–O", "bonds_made": "1 In–O"}, "atoms_within_3.5_Å_xyz": "H 0.00 0.00 0.00; In -0.08 1.88 0.18; Zn 1.28 -0.67 1.40; In -1.81 -0.76 0.55; O 1.28 1.31 1.72; O -1.06 -2.14 -0.89; O 1.97 0.75 -1.45; O -2.00 1.28 1.17; O -0.47 -1.39 2.25; O 2.17 -1.93 -0.22; O -0.92 0.29 -2.81; Ga -1.04 -1.49 -2.61; O -3.15 0.15 -0.99; O -0.88 2.74 -1.66", "H's_wavenumbers_cm⁻¹": [1328, 1012, 735], "highest_filled_Kohn–Sham_level_with_over_8%_on_H,_where_near_or_over_the_valence_edge_eV": {"r²SCAN": -0.87, "HSE06": -1.71, "DD-PBE0": -2.45, "HISS": -2.48, "HSE06, relaxed": -1.8}, "formation_energy_eV": {"r²SCAN": 1.28, "HSE06": 1.15, "DD-PBE0": 0.81, "HISS": 0.8, "HSE06, relaxed": 1.11}, "of_which_the_images'_correction_in_r²SCAN_eV": 0.09, "to_add_for_a_free_energy_eV": {"for its H, against 0.05 bar of H₂": {"100 °C": 0.31, "250 °C": 0.43}}}, {"charge": "−1", "searched_as": "a hydroxyl beside two trapped electrons", "starting_structures": "93, of which 68 gave electrons to the conduction band, 5 went to another place or bonding and 3 trapped their charge elsewhere in the film", "hydrogen_is": "a hydroxyl", "hydrogen": [{"nearest_O_Å": 1.023, "next_O_Å": 1.48, "between_those_O_Å": 2.47, "nearest_O's_metals": "Zn at 2.04 Å (4 O), In at 2.15 Å (6 O), In at 2.18 Å (6 O)", "Bader_charge_e": 0.64}], "trapped_electrons": {"of_the_highest_filled_level": "In with 4 O has 24% (and gains 0.72 e), In with 4 O has 15% (and gains 0.38 e)", "closest_of_those_metals": "In–In at 2.97 Å, against 3.41 in the perfect film"}, "from_the_chosen_site_Å": 3.48, "film's_change": {"furthest_move": "O by 2.67 Å", "move_over_0.5_Å": "9 O, 4 In and 1 Zn", "bonds_broken": "12 In–O and 1 Zn–O", "bonds_made": "12 In–O and 1 Zn–O"}, "atoms_within_3.5_Å_xyz": "H 0.00 0.00 0.00; O -0.69 -0.11 0.75; O 1.06 0.62 -0.84; In -0.97 2.01 0.95; Zn 0.20 -0.34 2.57; In 0.12 0.75 -2.68; O -1.82 0.16 -2.17; In 2.36 -1.09 -1.14; O 0.46 1.58 2.50; In -2.74 -0.72 1.15; Zn 2.30 2.02 -0.10; Ga -1.94 -1.64 -1.99; O -2.36 -2.24 -0.28; O -1.72 2.71 -1.02; O 0.75 3.28 -0.05; In 0.63 -3.32 -0.23", "H's_wavenumbers_cm⁻¹": [2597, 1124, 988], "trapped_electrons'_Kohn–Sham_level_eV": {"r²SCAN": -0.45, "HSE06": -1.01, "DD-PBE0": -1.72, "HISS": -1.53, "HSE06, relaxed": -1.12}, "formation_energy_eV": {"r²SCAN": 0.48, "HSE06": 0.34, "DD-PBE0": 0.01, "HISS": 0.13, "HSE06, relaxed": 0.28}, "of_which_the_images'_correction_in_r²SCAN_eV": 0.08, "relaxed_at_+1,_in_r²SCAN_at_the_lower_cutoff": {"over_the_form_given_at_+1_eV": 0.26, "film's_furthest_atom_from_its_first_place_Å": 2.09}}], "level_(+1/−1)_from_the_conduction_edge_eV": {"r²SCAN": 0.83, "HSE06": 0.75, "DD-PBE0": 0.43, "HISS": 0.52, "HSE06, relaxed": 0.7}, "that_level_with_each_form_at_−1_eV": {"searched as H⁻ on metal": {"r²SCAN": 1.23, "HSE06": 1.15, "DD-PBE0": 0.83, "HISS": 0.85, "HSE06, relaxed": 1.11}, "searched as a hydroxyl beside two trapped electrons": {"r²SCAN": 0.83, "HSE06": 0.75, "DD-PBE0": 0.43, "HISS": 0.52, "HSE06, relaxed": 0.7}}, "stable_charge_at_the_conduction_edge,_before_any_hop": {"r²SCAN": "+1", "HSE06": "+1", "DD-PBE0": "+1", "HISS": "+1", "HSE06, relaxed": "+1"}, "those_methods_agree_on_it": true, "notes": ["In the second form at −1, the film doesn't go back once the defect is undone, but in r²SCAN stays 1.96 eV over where it began."], "note_on_the_runs": "A run of rough relaxations has up to four, with the time of all and the steps of the longest.", "run_times": ["rough r²SCAN relaxations of a search, in our DFT code, 31 runs (174 to 175 atoms): 57 to 608 s each on 8 vCPUs (AMD EPYC).", "relaxations with a learned potential, and not DFT, 2 runs (175 atoms): 7 to 9 s each on one shared H100.", "rough r²SCAN relaxations of a search, in our DFT code, 30 runs (174 to 175 atoms): 122 to 3,592 s each on 4 vCPUs (AMD EPYC, Intel Xeon).", "r²SCAN relaxation and single point, in our DFT code, 5 runs (174 to 175 atoms): 211 to 422 s each on 8 vCPUs (AMD EPYC, Intel Xeon).", "single points in HSE06, DD-PBE0, HISS, with the search for lower states, in our DFT code, 2 runs (175 atoms): 41 to 44 s each on one H100.", "HSE06 relaxation and single point, in our DFT code, 2 runs (175 atoms): 25 to 31 s each on one H100.", "r²SCAN force constants by finite differences, in our DFT code, 3 runs (175 atoms): 267 to 533 s each on 8 vCPUs (AMD EPYC, Intel Xeon).", "single points in HSE06, DD-PBE0, HISS, with the search for lower states, in our DFT code, 2 runs (174 to 175 atoms): 40 to 53 s each on one H200.", "HSE06 relaxation and single point, in our DFT code, 2 runs (174 to 175 atoms): 22 to 30 s each on one H200.", "the molecule H₂ in each method, in our DFT code (2 atoms): 136 s on one H200.", "single points in r²SCAN, HSE06, DD-PBE0, HISS, with the search for lower states, in our DFT code (174 atoms): 131 s on one H200.", "single points in HSE06, with the search for lower states, in our DFT code (174 atoms): 41 s on one H200."]}